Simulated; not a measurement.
{"formula": "Ti6Sb2S", "space_group": "P-62m", "property": "orbital make-up of the electronic states", "method": {"name": "r²SCAN, with Löwdin's projections of the states", "program": "our DFT code", "known_error": "In our tests on 61 crystals, our DFT code and VASP agreed within 0.05 eV on a centre and 1 point on a share nine times in ten, but another choice of orbitals often changes a share by 10 to 60% of itself, and typically moves a centre by 0.1 eV, or by 0.3 for an early metal's d and 0.7 for a metal's p."}, "notes": ["Our DFT code projects the states on free atoms' orbitals, made orthogonal by Löwdin's method, and our own script averages over energy, so counts and shares are approximate.", "A shell's centre is the mean energy of the middle 80% of its filled states, over all its element's atoms, and its marks are the means around their 10% and 90% points. Its count includes its share of the bonds, so a formally empty shell has one too.", "Energies are from the Fermi level, and states are counted down to −17 eV. A shell may have gaps between its marks, so its centre is a mean and needn't be a level. Weight in a distant band can pull a mark far out, and the centre too.", "Densities of states are of both spins, and are converged to about 5%, except beside narrow peaks and in dips. Those at the Fermi level are averaged over about 0.1 eV, so beside a steep edge they take in its tail.", "The rest of the states lies in shells that aren't named, such as most elements' outer s, or in no orbital, as between the atoms. Most metals' empty p shells aren't projected on, so their neighbours' counts and shares take in part of that weight.", "These states are calculated without spin–orbit coupling, which would split Sb 5p."], "caution": "The crystal's structure or ground state is in some doubt; see the notes after the results.", "values": {"filled_shells": {"Ti 3d": {"electrons_per_atom": 3.1, "centre_eV": -1.67, "lower_mark_eV": -5.4, "upper_mark_eV": -0.3}, "Sb 5s": {"electrons_per_atom": 1.5, "centre_eV": -10.63, "lower_mark_eV": -11.5, "upper_mark_eV": -8.1}, "Sb 5p": {"electrons_per_atom": 3.8, "centre_eV": -4.02, "lower_mark_eV": -5.6, "upper_mark_eV": -2.0}, "S 3p": {"electrons_per_atom": 4.4, "centre_eV": -6.57, "lower_mark_eV": -7.3, "upper_mark_eV": -5.1}}, "states_at_the_fermi_level_per_eV_per_atom": 0.89, "mean_states_per_eV_per_atom_in_ranges_from_the_fermi_level": {"−1.5 to 0 eV": 0.94, "−0.3 to 0 eV": 0.82, "0 to 0.3 eV": 0.96, "0 to 1.5 eV": 0.93}, "shares_at_the_fermi_level_percent": {"Ti 3d": 90, "Sb 5p": 3, "S 3p": 1, "the rest": 6}, "states_at_the_fermi_level_per_eV_per_atom_of_its_element": {"Ti 3d": 1.19, "Sb 5s": 0.016, "Sb 5p": 0.12, "S 3p": 0.062}}, "structure": {"cell": {"a": 7.116, "c": 3.511}, "sites": [["Ti", "3f", 0.2383, 0, 0], ["Ti", "3g", 0.6322, 0, 0.5], ["Sb", "2c", "1/3", "2/3", 0], ["S", "1b", 0, 0, 0.5]], "relaxed_in": "r²SCAN", "starting_structure": "a calculated one from the Alexandria database"}, "ground_state": {"method": "r²SCAN", "program": "our DFT code", "energy_above_hull_meV_per_atom": 27, "magnetic_order": "ferromagnetic", "kind_of_order_is_decided_in_this_method": false}, "notes_on_the_results": {"notes": ["Within 1.5 eV of the Fermi level the density of states, per eV and atom and averaged over about 0.1 eV, is highest (1.88) at −1.45 eV. It stays above half of that from −1.68 to −1.07 eV, which reaches beyond those 1.5 eV. Within 1.5 eV of the Fermi level it is lowest (0.48) at +0.75 eV.", "The remaining notes are on the crystal's structure and ground state.", "The magnetic order is undecided, since the lowest states are too close to rank with confidence. DFT often gives a metal weak moments that the real one lacks, so this one's may not be real."]}, "run_times": {"this_property": ["Our DFT code, r²SCAN single point with density of states, 3 runs (9 atoms, 2,299-point k-mesh for the density of states, spin-polarised): from 59 s (360 k-points) to 91 s (1,215 k-points) on 16 vCPUs (AMD EPYC), summing to 3.6 min."]}}